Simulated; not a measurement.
{"formula": "La2Ni3CuGe4", "space_group": "P-4m2", "property": "relaxed structure and formation energy", "method": {"name": "r²SCAN", "program": "dft", "known_error": "On alloys and other crystals with few anions or none in our tests, it missed measured formation enthalpies by 0.05 eV per atom and volumes by 1.5% on average. Its competing phases and elements may have used any of our builds. Put on one zero, their energies agreed within 0.13 meV per atom in nine of ten, but about one magnetic run in fifty ended in another state."}, "notes": ["A learned potential took the relaxation's first steps, and DFT finished it. No distortion of lower symmetry was looked for, except any that an order of spins or orbitals brings, so the crystal may be unstable against one.", "The hull is built from a list of measured and predicted phases of these elements, in the same method. Most of those were relaxed by a learned potential and then loosely by DFT, which in a few left the potential's cell as it was.", "In our tests the cohesive energies of 22 transition metals missed by 0.4 eV per atom on average, and a compound carries its elements' errors in proportion.", "The states at the Fermi level are averaged over about 0.1 eV.", "A label such as Ni1 counts that element's sites, in the structure's order.", "The formation energy is relative to double hcp La, ferromagnetic fcc Ni, fcc Cu and diamond Ge.", "Our list of phases has no other structure of this formula, so none was compared."], "structure": {"cell": {"a": 4.208, "c": 9.763}, "sites": [["La", "2g", 0, 0.5, 0.2497], ["Ni", "1a", 0, 0, 0], ["Ni", "2g", 0, 0.5, 0.6195], ["Cu", "1b", 0.5, 0.5, 0], ["Ge", "1c", 0.5, 0.5, 0.5], ["Ge", "1d", 0, 0, 0.5], ["Ge", "2g", 0, 0.5, 0.8694]], "relaxed_in": "r²SCAN", "before_relaxation": {"source": "a calculated one from the Alexandria database", "space_group": "P-4m2", "cell": {"a": 4.237, "c": 9.805}, "sites": [["La", "2g", 0, 0.5, 0.2494], ["Ni", "1a", 0, 0, 0], ["Ni", "2g", 0, 0.5, 0.6209], ["Cu", "1b", 0.5, 0.5, 0], ["Ge", "1c", 0.5, 0.5, 0.5], ["Ge", "1d", 0, 0, 0.5], ["Ge", "2g", 0, 0.5, 0.8683]]}}, "values": {"formation_energy_eV_per_atom": -0.678, "energy_above_hull_meV_per_atom": 5, "cohesive_energy_eV_per_atom": 4.8, "band_gap_eV": 0.0, "states_at_fermi_level_per_eV_per_atom": 0.48, "unenhanced_sommerfeld_coefficient_mJ_per_K2_per_mol_of_atoms": 1.13, "density_g_per_cm3": 7.76, "volume_Å3_per_atom": 17.29, "magnetic_order": "none", "dimensions_of_bonding": 3, "is_polar": false, "nearest_neighbours_Å": {"Ni–Ge": 2.41, "Cu–Ge": 2.46, "La–Ge": 3.19}, "neighbours": {"La": "8 Ge (4 at 3.19 and 4 at 3.22 Å), 6 Ni (2 at 3.22 and 4 at 3.24 Å) and 2 Cu at 3.22 Å [1 more Ge at 3.71 Å]", "Ni1": "4 Ge at 2.46 Å, 4 Cu at 2.98 Å and 4 La at 3.22 Å", "Ni2": "5 Ge (4 at 2.41 and 1 at 2.44 Å) and 4 La at 3.24 Å", "Cu": "4 Ge at 2.46 Å, 4 Ni at 2.98 Å and 4 La at 3.22 Å", "Ge1 and Ge2": "4 Ni at 2.41 Å, 4 Ge at 2.98 Å and 4 La at 3.22 Å", "Ge3": "3 Ni (1 at 2.44 and 2 at 2.46 Å), 2 Cu at 2.46 Å and 4 La at 3.19 Å [1 more La at 3.71 Å]"}, "shortest_distances_of_other_pairs_Å": {"Ni–Ni": 3.78}, "lowest_mixture_of_other_formulas": [{"formula": "LaNi2Ge2", "space_group": "I4/mmm", "share_of_atoms": 0.5, "formation_energy_eV_per_atom": -0.701, "structure_is_from": "the Materials Project"}, {"formula": "LaNiCuGe2", "space_group": "P4/nmm", "share_of_atoms": 0.5, "formation_energy_eV_per_atom": -0.665, "structure_is_from": "OQMD"}], "energy_above_that_mixture_meV_per_atom": 5}, "notes_on_the_results": {"notes": ["No lower state came from starting with parallel or opposed spins."]}, "run_times": {"relaxation_and_ground_state": ["The learned potential PET-OMat, first guess at the structure, which DFT may not use (10 atoms): 9 s on 4 vCPUs (AMD EPYC).", "r²SCAN single point, 10 runs: from 11 s (10 atoms, 196 k-points, light settings) to 49 s (20 atoms, 100 k-points, spin-polarised, light settings) on 4 vCPUs (AMD EPYC), summing to 4.1 min.", "r²SCAN single point (20 atoms, 128 k-points, spin-polarised, light settings): 34 s on 16 vCPUs (AMD EPYC).", "r²SCAN relaxation (10 atoms, 256 k-points, 5 steps): 8 s on 16 vCPUs (AMD EPYC).", "r²SCAN single point with band energies (10 atoms, 256 k-points, bands at 144 k-points): 14 s on 16 vCPUs (AMD EPYC).", "Together these used 32 vCPU-minutes."]}}